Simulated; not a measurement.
{"formula": "RaLu2F8", "space_group": "C2/m", "property": "band gap under pressure", "method": {"name": "r²SCAN, from cells of slightly less and more volume with the shape and atoms relaxed, at 0 K", "program": "dft", "known_error": "In our tests of r²SCAN on nine mostly stiff crystals without moments, the gap's dE/d ln V was on average 1.0 eV from the measured one and its dE/dP 7 meV per GPa, though a soft crystal's error per GPa can be many times that."}, "notes": ["The slopes leave out spin–orbit coupling, which can change them.", "The remaining notes are on the crystal's structure and ground state.", "Nearly all the compounds of Ra from which the hull is built are copies of like elements' compounds, so a missing competing phase is likelier than usual.", "r²SCAN puts Lu's filled 4f levels above fluorine's 2p band, so a fluoride's gap can be too narrow in r²SCAN. In our tests two Lu fluorides' gaps lay 1.2 to 1.3 eV under those with Y in place of Lu, against 0.2 to 0.3 in HSE06.", "The gap of a halide in r²SCAN is typically 25 to 35% too narrow, by our tests.", "With spin–orbit coupling a gap in r²SCAN is usually too narrow, so it needn't be nearer the real one than the gap without."], "caution": "Some of these results are doubtful; see the notes after them.", "values": {"gap_slope_with_pressure_meV_per_GPa": null, "gap_slope_with_log_volume_eV": null, "least_direct_gap_slope_with_log_volume_eV": -1.68, "hydrostatic_bulk_modulus_GPa": 95.0}, "structure": {"cell": {"a": 6.912, "b": 10.515, "c": 4.259, "beta": 98.4}, "sites": [["Ra", "2a", 0, 0, 0], ["Lu", "4h", 0, 0.3253, 0.5], ["F", "4g", 0, 0.2673, 0], ["F", "4i", 0.4003, 0, 0.2328], ["F", "8j", 0.1873, 0.1432, 0.5564]], "relaxed_in": "r²SCAN", "starting_structure": "a guess, made by putting other elements into another crystal's structure, with its cell estimated from like compounds, by learned potentials and a fit to DFT's volumes"}, "ground_state": {"method": "r²SCAN", "program": "dft", "energy_above_hull_meV_per_atom": 0, "band_gap_eV": 7.41, "band_gap_with_spin_orbit_eV": 6.98, "magnetic_order": "none"}, "notes_on_the_results": {"notes": ["With 2% less and more volume (steps of 0.02 in ln V), and the shape and atoms relaxed, the pressure changes by +1.99 and −1.81 GPa, which is a bulk modulus of 95.0 GPa. Each 1% of volume changes a by 0.29%, b by 0.34% and c by 0.33%, and the angles too.", "The r²SCAN gap changes by +41 meV when squeezed and by −50 meV when stretched. Those make no single slope. The squeezed side alone gives a dE/d ln V of −2.04 eV and the stretched side −2.52, and neither counts as a result.", "The least direct gap changes by +30 meV when squeezed and by −37 meV when stretched, so its dE/d ln V is −1.68 eV and its dE/dP is 17.6 meV per GPa."]}, "run_times": {"this_property": ["r²SCAN relaxation in a fixed cell, 7 runs (11 atoms, 288 k-points): from 20 s (1 step) to 40 s (3 steps) on 16 vCPUs, summing to 3.2 min.", "r²SCAN single point with band energies, 3 runs (11 atoms, 72 k-points, bands at 64 k-points): 10 to 11 s each on 4 vCPUs (AMD EPYC), summing to 32 s.", "Together these used 53 vCPU-minutes."]}}